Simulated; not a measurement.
{"material": "amorphous SiO₂/largely crystalline HfO₂ with an oxide layer of 75% In and 25% Ti", "family": "dipole layers between amorphous silica and largely crystalline hafnia", "design": {"dopant": "In", "codopant": "Ti", "share": 25}, "added_cations_1e14_per_cm2": {"In": 5.44, "Ti": 1.81}, "method": "Learned potentials made this structure. NEP89 quenched the two films, and PET-MAD relaxed them, and then, with every mass set to 25 u, melted the middle of the stack at 5000 K, held it at 3200 K for 4.5 ps, cooled it to 1400 K in 9 ps and then to 100 K, and relaxed it. r²SCAN at 500 eV (PAW, Γ point, dipole correction) then relaxed it for up to 12 steps, towards 0.12 eV/Å. Atoms tagged 0 stayed where the potentials put them, and those tagged 2 moved as one body. The undoped stacks' and crystalline oxides' values were calculated beforehand in the DFT code, with the same PAW files. A threshold shift is the vacuum step of a blank, which is the same stack with a layer of HfO₂, less this stack's.", "check_against_measurements": "This method missed its check: for six elements, differences between mean shifts were 0.32 V off, where 0.25 was allowed and predicting no change gives 0.44. That supports a large change's direction, and not its size. The other quantities are unchecked. No measured shift was compared for In. Measured with Ti alone, in other stacks: about +0.25 V for 1 nm of its oxide (Maeng et al., Applied Physics Letters 96, 082905, 2010).", "limits": "There is no silicon channel, gate metal or fixed charge, and the layer was put at the interface by hand. The potentials have no explicit long-range electrostatics. PET-MAD's energies favour large dipoles more than r²SCAN's do, so it probably exaggerates differences between layers. The slab's free faces can set its gap. The melt's height is fixed by an assumed volume for each oxide, which the added thickness mostly repeats.", "note": "This is one small glass. Its step scatters from glass to glass by 0.6 to 1.2 V, depending on the layer, so only the mean of many is a prediction. A state's shares are as the DFT code divides it among the atoms, and another division would give other shares.", "zero_of_the_shifts": "The blank only adds HfO₂ to HfO₂, which should shift nothing, yet its vacuum step lies 0.26 ± 0.05 V from that of the stack with no layer, for an unknown cause. So the zero of these shifts is unsure by about that much, and those from the blank were mostly more negative than the measured ones. This layer's mean shift is negative from the blank and positive from the stack with no layer, so the calculation doesn't show which way it moves a threshold.", "threshold_shift_of_all_cells_V": {"mean": -0.043, "standard_error": 0.065, "cells": 127, "mean_from_the_stack_with_no_layer": 0.22}, "r2SCAN": {"vacuum_step_hafnia_less_silica_eV": -0.764, "slab_gap_eV": 2.041, "highest_filled_state_shares": {"O": 0.95, "Si": 0.0, "Hf": 0.05, "In": 0.0, "Ti": 0.0}, "lowest_empty_state_shares": {"O": 0.5, "Si": 0.04, "Hf": 0.01, "In": 0.45, "Ti": 0.0}, "threshold_shift_V": -0.664, "largest_force_left_eV_per_angstrom": 0.117, "dopants": {"In": {"effective_coordination_number": 4.58, "oxygen_bond_angstrom": 2.136, "share_of_its_oxygens_on_Si": 0.43, "share_of_its_oxygens_on_Hf": 0.61}, "Ti": {"effective_coordination_number": 5.05, "oxygen_bond_angstrom": 1.925, "share_of_its_oxygens_on_Si": 0.1, "share_of_its_oxygens_on_Hf": 0.8}}, "Si_O_Si_bridges": 40, "oxygens_on_one_Si": 16, "O_O_bonds": 0}, "structure_from_the_learned_potentials": {"cell_angstrom": [10.5, 10.5, 29.0], "elements": "O Si Si Si O O O Si O O O Si Si O Si O Si Si Si O Si O O Si O O O Si Si O O O O O Si O O Si O O Si O O O O Si O O Si O O O O Si O Si O O O Si Si O O Si O O O O O O O O O O O O O O O Hf O O O Hf O O O Hf O O Hf O Hf O O O O Hf O O O Hf O O Hf O O Hf Hf Hf O O O Hf O Hf O O O O O Hf Hf Hf Hf O O O Hf Hf O O Hf O O O Hf Hf Hf O Hf O O O O O O In In O Ti O In Ti O O O O O O O In O In In", "tags": "001111000001101110010001101001100011101001111100110101001111100011011110122121111112121212212111211222211221211221212212121221111222122211212221111111111111111111111", "positions_angstrom": [[3.377, 3.662, 5.871], [4.443, 4.417, 6.855], [7.275, 6.694, 8.972], [4.999, 1.449, 15.041], [6.361, 8.213, 15.249], [0.656, 7.647, 13.177], [4.053, 10.207, 8.32], [3.452, 9.07, 7.317], [10.32, 10.194, 5.685], [0.429, 7.787, 6.968], [9.6, 4.135, 7.182], [3.402, 10.38, 12.63], [4.474, 0.432, 9.757], [0.727, 4.237, 5.227], [5.386, 4.011, 12.157], [4.727, 0.36, 13.645], [9.608, 7.967, 12.894], [1.226, 7.245, 8.316], [0.24, 4.218, 8.301], [6.36, 5.194, 12.721], [5.361, 7.169, 6.799], [0.87, 9.965, 8.14], [9.397, 2.346, 5.194], [9.572, 8.616, 9.911], [0.43, 1.465, 10.024], [4.699, 8.564, 6.413], [8.305, 2.086, 10.523], [9.644, 3.925, 5.596], [10.428, 0.563, 8.815], [8.95, 9.131, 13.934], [9.258, 10.123, 9.395], [4.219, 6.012, 6.732], [7.773, 5.666, 7.827], [6.551, 6.678, 5.807], [9.857, 2.546, 10.639], [4.909, 4.262, 10.648], [10.076, 3.865, 9.742], [0.819, 9.331, 6.639], [4.067, 2.707, 15.312], [2.749, 7.837, 8.155], [1.814, 3.294, 6.074], [8.419, 7.793, 9.191], [10.256, 2.493, 12.219], [5.05, 0.382, 16.247], [8.59, 6.706, 12.703], [2.175, 7.712, 13.844], [6.019, 4.172, 6.462], [0.948, 5.666, 8.412], [6.97, 1.448, 11.202], [6.087, 0.676, 10.067], [9.992, 1.498, 7.561], [2.233, 0.945, 12.783], [1.41, 1.772, 5.664], [3.714, 3.508, 9.844], [2.364, 9.515, 6.189], [7.235, 5.285, 6.317], [2.938, 6.305, 13.778], [3.806, 1.883, 9.795], [0.498, 7.894, 9.633], [6.11, 6.83, 16.154], [7.08, 6.487, 12.022], [4.112, 3.984, 8.38], [5.928, 7.349, 8.327], [10.37, 1.303, 5.98], [7.132, 6.051, 10.448], [9.525, 8.838, 11.52], [1.483, 3.366, 7.672], [7.529, 0.392, 12.371], [3.97, 10.168, 11.114], [7.571, 6.152, 16.054], [2.309, 3.808, 10.573], [8.346, 4.826, 5.201], [1.515, 9.145, 20.108], [3.403, 5.291, 21.989], [10.402, 0.04, 21.986], [10.403, 0.961, 18.332], [6.902, 7.819, 21.798], [8.577, 1.592, 20.176], [8.868, 3.786, 16.444], [3.138, 7.88, 19.753], [5.107, 6.848, 20.079], [1.685, 1.375, 20.17], [1.783, 5.354, 16.276], [10.403, 3.817, 23.374], [1.563, 6.575, 20.17], [8.651, 2.524, 23.746], [6.482, 9.659, 18.954], [1.652, 1.154, 22.268], [8.827, 9.091, 20.008], [5.152, 7.776, 23.754], [3.403, 3.816, 23.371], [1.625, 3.72, 14.251], [5.154, 1.153, 22.268], [8.508, 7.593, 17.995], [6.936, 1.882, 17.988], [9.689, 1.76, 14.997], [3.401, 2.565, 21.785], [3.359, 4.7, 14.924], [5.132, 1.452, 20.017], [1.656, 4.964, 23.805], [3.402, 0.038, 21.982], [8.653, 6.409, 22.286], [1.652, 2.523, 23.739], [6.796, 4.77, 18.315], [7.994, 1.913, 16.167], [8.653, 10.22, 23.802], [10.403, 5.293, 21.993], [7.098, 7.844, 19.551], [10.402, 9.073, 23.381], [1.683, 10.472, 18.634], [10.062, 7.098, 15.676], [5.153, 2.522, 23.74], [10.395, 2.569, 21.787], [8.628, 5.412, 17.729], [5.153, 4.963, 23.804], [10.311, 7.751, 19.588], [10.394, 7.82, 21.799], [8.65, 7.777, 23.76], [3.617, 9.416, 18.558], [6.901, 2.567, 21.786], [4.895, 5.735, 15.996], [8.652, 1.156, 22.271], [6.988, 3.085, 19.659], [5.155, 6.405, 22.282], [6.904, 3.816, 23.374], [8.627, 6.51, 20.159], [3.198, 1.368, 18.17], [3.411, 4.1, 18.084], [5.021, 0.347, 18.224], [3.403, 9.072, 23.377], [6.905, 5.292, 21.99], [1.654, 10.219, 23.799], [10.454, 2.636, 19.593], [5.152, 10.218, 23.8], [1.65, 7.777, 23.752], [8.654, 4.965, 23.806], [4.881, 5.48, 18.444], [3.417, 2.752, 19.674], [6.903, 9.071, 23.38], [3.064, 6.569, 18.226], [1.653, 6.406, 22.282], [6.904, 0.038, 21.986], [3.4, 7.816, 21.797], [0.111, 6.075, 18.167], [3.008, 8.894, 13.096], [5.105, 4.01, 19.931], [8.271, 10.421, 16.601], [8.441, 0.106, 18.711], [8.488, 8.402, 16.021], [0.748, 3.457, 17.831], [1.74, 5.028, 18.498], [1.669, 3.943, 20.007], [6.401, 9.373, 13.468], [1.047, 7.2, 16.579], [6.183, 2.579, 12.041], [6.274, 7.868, 12.169], [0.715, 8.658, 17.82], [4.054, 3.894, 13.063], [8.883, 3.914, 19.28], [6.58, 1.881, 14.83], [5.879, 7.255, 17.734], [2.038, 2.959, 12.404], [2.065, 8.153, 15.401], [9.435, 0.763, 13.252], [0.357, 3.529, 15.799]]}, "structure_after_r2SCAN": {"cell_angstrom": [10.5, 10.5, 29.0], "elements": "O Si Si Si O O O Si O O O Si Si O Si O Si Si Si O Si O O Si O O O Si Si O O O O O Si O O Si O O Si O O O O Si O O Si O O O O Si O Si O O O Si Si O O Si O O O O O O O O O O O O O O O Hf O O O Hf O O O Hf O O Hf O Hf O O O O Hf O O O Hf O O Hf O O Hf Hf Hf O O O Hf O Hf O O O O O Hf Hf Hf Hf O O O Hf Hf O O Hf O O O Hf Hf Hf O Hf O O O O O O In In O Ti O In Ti O O O O O O O In O In In", "tags": "001111000001101110010001101001100011101001111100110101001111100011011110122121111112121212212111211222211221211221212212121221111222122211212221111111111111111111111", "positions_angstrom": [[3.377, 3.662, 5.871], [4.443, 4.417, 6.855], [7.255, 6.669, 8.981], [4.877, 1.07, 14.959], [6.27, 7.853, 15.177], [0.62, 7.381, 13.057], [4.053, 10.207, 8.32], [3.452, 9.07, 7.317], [10.32, 10.194, 5.685], [0.429, 7.787, 6.968], [9.6, 4.135, 7.182], [3.311, 10.084, 12.541], [4.467, 0.359, 9.767], [0.727, 4.237, 5.227], [5.392, 3.836, 12.15], [4.624, 0.07, 13.529], [9.579, 7.767, 12.852], [1.226, 7.245, 8.316], [0.24, 4.218, 8.301], [6.345, 5.039, 12.702], [5.361, 7.169, 6.799], [0.87, 9.965, 8.14], [9.397, 2.346, 5.194], [9.567, 8.598, 9.935], [0.446, 1.475, 10.0], [4.699, 8.564, 6.413], [8.282, 2.01, 10.455], [9.644, 3.925, 5.596], [10.428, 0.563, 8.815], [8.88, 8.869, 13.909], [9.277, 10.109, 9.424], [4.219, 6.012, 6.732], [7.773, 5.666, 7.827], [6.551, 6.678, 5.807], [9.816, 2.51, 10.62], [4.94, 4.134, 10.645], [10.059, 3.844, 9.738], [0.819, 9.331, 6.639], [4.029, 2.38, 15.23], [2.749, 7.837, 8.155], [1.814, 3.294, 6.074], [8.382, 7.771, 9.276], [10.205, 2.365, 12.19], [4.821, -0.047, 16.115], [8.575, 6.525, 12.559], [2.124, 7.398, 13.746], [6.019, 4.172, 6.462], [0.948, 5.666, 8.412], [6.992, 1.314, 11.183], [6.07, 0.567, 10.067], [9.992, 1.498, 7.561], [2.109, 0.633, 12.678], [1.41, 1.772, 5.664], [3.721, 3.448, 9.833], [2.364, 9.515, 6.189], [7.235, 5.285, 6.317], [2.852, 5.975, 13.68], [3.815, 1.819, 9.826], [0.487, 7.886, 9.624], [5.987, 6.454, 16.052], [7.029, 6.338, 11.98], [4.112, 3.984, 8.38], [5.928, 7.349, 8.327], [10.37, 1.303, 5.98], [7.052, 5.941, 10.4], [9.564, 8.792, 11.553], [1.483, 3.366, 7.672], [7.552, 0.216, 12.293], [3.905, 9.994, 11.026], [7.432, 5.743, 15.955], [2.311, 3.731, 10.557], [8.346, 4.826, 5.201], [1.283, 8.687, 19.94], [3.168, 4.818, 21.842], [10.167, -0.433, 21.839], [10.194, 0.536, 18.179], [6.666, 7.345, 21.652], [8.355, 1.134, 20.031], [8.711, 3.382, 16.336], [2.919, 7.432, 19.617], [4.879, 6.393, 19.939], [1.467, 0.919, 20.015], [1.609, 4.962, 16.134], [10.168, 3.344, 23.228], [1.34, 6.115, 20.012], [8.416, 2.05, 23.599], [6.292, 9.22, 18.813], [1.417, 0.68, 22.122], [8.61, 8.635, 19.919], [4.916, 7.302, 23.608], [3.168, 3.342, 23.225], [1.567, 3.32, 14.164], [4.919, 0.679, 22.122], [8.353, 7.182, 17.884], [6.737, 1.456, 17.831], [9.622, 1.365, 14.916], [3.166, 2.091, 21.638], [3.241, 4.352, 14.841], [4.912, 0.994, 19.868], [1.421, 4.49, 23.659], [3.167, -0.436, 21.836], [8.417, 5.936, 22.139], [1.416, 2.05, 23.593], [6.591, 4.316, 18.2], [7.899, 1.477, 16.084], [8.418, 9.746, 23.656], [10.168, 4.82, 21.846], [6.881, 7.405, 19.437], [10.166, 8.599, 23.234], [1.479, 10.036, 18.483], [9.955, 6.724, 15.44], [4.917, 2.049, 23.594], [10.16, 2.095, 21.641], [8.426, 4.968, 17.653], [4.918, 4.489, 23.658], [10.092, 7.319, 19.443], [10.158, 7.346, 21.653], [8.415, 7.303, 23.614], [3.424, 8.981, 18.465], [6.666, 2.093, 21.639], [4.759, 5.364, 15.897], [8.417, 0.683, 22.124], [6.765, 2.628, 19.526], [4.92, 5.931, 22.136], [6.669, 3.342, 23.227], [8.399, 6.039, 19.984], [2.988, 0.932, 18.017], [3.192, 3.683, 17.951], [4.815, -0.107, 18.097], [3.167, 8.598, 23.231], [6.669, 4.818, 21.844], [1.418, 9.745, 23.653], [10.246, 2.195, 19.455], [4.916, 9.745, 23.654], [1.415, 7.303, 23.606], [8.419, 4.491, 23.66], [4.691, 5.04, 18.309], [3.196, 2.306, 19.528], [6.668, 8.597, 23.234], [2.861, 6.149, 18.077], [1.418, 5.932, 22.136], [6.668, -0.435, 21.839], [3.165, 7.343, 21.651], [-0.08, 5.658, 17.988], [2.958, 8.585, 12.994], [4.879, 3.552, 19.785], [8.134, 9.999, 16.478], [8.253, -0.361, 18.595], [8.394, 7.984, 15.936], [0.547, 3.05, 17.705], [1.534, 4.611, 18.386], [1.457, 3.498, 19.882], [6.425, 9.207, 13.498], [0.891, 6.8, 16.424], [6.221, 2.43, 12.05], [6.252, 7.728, 12.166], [0.482, 8.244, 17.649], [4.044, 3.63, 13.012], [8.673, 3.456, 19.168], [6.495, 1.356, 14.748], [5.736, 6.821, 17.64], [2.01, 2.674, 12.282], [1.968, 7.797, 15.312], [9.499, 0.484, 13.101], [0.211, 3.154, 15.658]]}, "run_times": ["melt and quench of 2 cells with the learned potential PET-MAD, 64 runs (165 atoms): 2,012 to 5,506 s each on 4 vCPUs (AMD EPYC, Intel Xeon).", "r²SCAN relaxation, 127 runs (165 atoms): 102 to 1,129 s each on 16 vCPUs (AMD EPYC, Intel Xeon).", "HSE06 single point, 4 runs (165 atoms): 474 to 1,427 s each on 16 vCPUs (AMD EPYC, Intel Xeon)."]}